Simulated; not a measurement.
{"formula": "HfMn2", "space_group": "P6_3/mmc", "property": "electron–phonon coupling and superconductivity", "method": {"name": "An attempt at harmonic phonons and their coupling to the electrons by linear response in r²SCAN, without spin–orbit coupling, and then at the isotropic Eliashberg equations, with an assumed μ* of 0.13, the conventional value (arXiv:cond-mat/9604124), which we take at the phonons' root mean square energy", "program": "dft", "known_error": "In our tests, several metals that have been made had an imaginary phonon in PBEsol, and of the 48 that didn't, three had one in r²SCAN."}, "notes": ["The remaining notes are on the crystal's structure and ground state.", "A non-collinear magnetic order, of which none was calculated, may be lower.", "r²SCAN can give a metal moments that are too large, or that the real one lacks, and can choose the wrong order.", "r²SCAN's large moments on Mn made several metals' volumes over 5% too large in our tests."], "caution": "Some of these results are doubtful; see the notes after them.", "structure": {"cell": {"a": 5.154, "c": 8.262}, "sites": [["Hf", "4f", "1/3", "2/3", 0.0681], ["Mn", "2a", 0, 0, 0], ["Mn", "6h", 0.8289, 0.6578, 0.25]], "relaxed_in": "r²SCAN", "starting_structure": "a measured one from the Crystallography Open Database"}, "values": {"electron_phonon_coupling_lambda": null, "superconducting_temperature_K": null}, "ground_state": {"method": "r²SCAN", "program": "dft", "energy_above_hull_meV_per_atom": 0, "magnetic_order": "antiferromagnetic"}, "notes_on_the_results": {"notes": ["No value is given. The ground state has moments, which a run in PBEsol didn't keep, and this calculation is of the crystal without them.", "Its phonons are real at the calculated wavevectors but come out imaginary between them, as they do in a crystal that is nearly unstable, or on a mesh that is too coarse. There were 2 runs, in which the phonons' mesh, the k-points and the Fermi surface's mesh stood for supercells of the following widths. At 15, 29 and 87 Å, a calculated phonon was imaginary, at 1.9i meV. At 16, 32 and 97 Å, some phonons came out imaginary between the calculated wavevectors, and λ was 2.05. No larger mesh was tried, by our limits on a calculation's memory and time. The run's numbers follow all the same. They may be far off.", "The DFT code relaxed the crystal again in r²SCAN, where its volume is 13.4% smaller and its cell's proportions change by 4%. Linear response gave its harmonic phonons and their coupling to the electrons, on a mesh that stands for a supercell 16 Å wide. The electrons' smearing of 0.4 eV, with which the phonons were calculated, can hide a weak charge-density wave. For the sums over the Fermi surface, the phonons and their coupling were interpolated onto a much denser mesh.", "Coupling: λ = 2.05, with 1.20 states per eV per atom at r²SCAN's Fermi level. The phonons that couple have a logarithmic mean of 9.0 meV and a root mean square of 15.2 meV, so λ⟨ω²⟩ = 470 meV². That product goes inversely as the mass of the atoms that move, so it weighs light atoms most, and compares the strength of scattering only between crystals of like masses. The highest phonon is 37.7 meV.", "Phonons under 9.2 meV give half of λ. By wavevector, the 27% of the zone that couples most strongly gives half. The three lowest of the 36 branches give 51%. By the atoms that move, Hf gives 0.52 and Mn gives 1.53.", "Transition: the isotropic Eliashberg equations give 17.8 K with an assumed repulsion of μ* = 0.13 at the phonons' root mean square energy, 20.1 K with 0.10 and 15.7 K with 0.16. McMillan's formula gives 14.2 K, and Allen and Dynes's 17.3 K.", "The anisotropic equations, which let the gap vary over the Fermi surface as it can in a clean crystal, and follow the density of states away from the Fermi level, give 18.0 K. At a quarter of that temperature, the middle 90% of the states at the Fermi level have gaps of 3.20 to 4.02 meV, a spread of 22% of their mean.", "The coupling makes the electrons 1 + λ = 3.05 times as heavy, and with that their heat capacity over the temperature is γ = 25.87 mJ/(mol K²) per formula unit. The bands alone give a plasma energy of E = 3.5 eV and a Fermi speed of v = 0.23 × 10⁶ m/s, in the mean over directions. Without defects, the London penetration depth is then ħc√(1 + λ)/E = 100 nm. Mitrović's fit gives a superconducting gap of Δ = 3.77 meV for the isotropic transition, and so a coherence length of ħv/(πΔ(1 + λ)) = 4.16 nm.", "With an eighth of the points on the mesh for the Fermi surface, λ comes out 2% higher, and the transition 0.2 K higher. The full mesh's density of states is within 3% of the converged one. These numbers are from the run at 16, 32 and 97 Å. The usual correction of the interpolated phonons, from a finer mesh of k-points, couldn't be had, so they are interpolated plainly, which can put λ a fifth or more off.", "Its λ is over 1.3, and one so large is often overstated. In our test, three compounds with one got about two to four times the λ that measurements give. Spin fluctuations are left out, and if they are strong here they would lower the transition, or remove it.", "The remaining notes are on the crystal's structure and ground state.", "Its volume ends 7% larger than in the measured structure from which it began, which is beyond the usual error.", "In its magnetic order, a distortion strains the crystal by up to 1.3% and shifts atoms by up to 0.06 Å, which is averaged out in the structure that is given."]}, "run_times": {"this_property": ["r²SCAN single point, 2 runs (12 atoms): 8 s (75 k-points) and 21 s (600 k-points) on 4 vCPUs (AMD EPYC).", "r²SCAN relaxation (12 atoms, 245 k-points, 7 steps): 9 s on 16 vCPUs (AMD EPYC).", "r²SCAN DFPT electron–phonon coupling with its ground state, Boltzmann resistivity and Eliashberg equations, completed despite an imaginary phonon (12 atoms, 144 k-points, 18-point q-mesh, 3,888-point fine k- and q-mesh): 12 min on 60 vCPUs (Intel Xeon).", "r²SCAN DFPT electron–phonon coupling with its ground state, Boltzmann resistivity and Eliashberg equations (12 atoms, 256 k-points, 32-point q-mesh, 6,912-point fine k- and q-mesh): 28 min on 60 vCPUs (Intel Xeon).", "Together these used 40 vCPU-hours."]}}